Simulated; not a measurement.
{"formula": "NiSb2O4", "space_group": "P4_2/mbc", "property": "a calculation that gave no result", "of": {"calculation": "a search for hops in a learned potential", "settings": {"ion": "O", "by": "interstitial"}}, "method": {"name": "a search for hops in a learned potential, for the crystal as relaxed in r²SCAN+U (U = 2.4 eV on Ni)", "program": "UPET 0.3.1, and the DFT code"}, "notes": ["The remaining notes are on the crystal's structure and ground state.", "In our tests on oxides of divalent Mn or Ni, the gap in r²SCAN with a U was mostly too narrow, by up to 1.8 eV.", "r²SCAN+U can choose the wrong magnetic order, or give one to a crystal that really has none."], "structure": {"cell": {"a": 8.436, "c": 5.948}, "sites": [["Ni", "4d", 0, 0.5, 0.25], ["Sb", "8h", 0.1645, 0.1725, 0], ["O", "8g", 0.1767, 0.6767, 0.25], ["O", "8h", 0.1367, 0.4011, 0]], "relaxed_in": "r²SCAN+U (U = 2.4 eV on Ni)", "starting_structure": "a measured one from the Crystallography Open Database"}, "ground_state": {"method": "r²SCAN+U", "program": "dft", "energy_above_hull_meV_per_atom": 0, "magnetic_order": "antiferromagnetic"}, "notes_on_the_results": {"notes": ["No barrier is given for interstitial O, since the search in the learned potential failed to reach the saddle of a hop that may decide the barrier. So DFT had no sound path to calculate. The search ran in the learned potential PET-OMat, in a supercell of 56 atoms that repeats every 10.3 Å, with the crystal's lattice held. The interstitial and its saddles were then relaxed again in a cell of 224 atoms (16.9 Å), whose energies are given. The potential has no notion of charge. The interstitial can rest in several forms. Form A is at (0.03, 0.04, 0.16), with 1 Sb at 1.88 Å. Form B, which is 0.01 eV lower, is at (0.02, 0.04, 0.00), with 1 Sb at 1.88 Å. Energies are counted from the interstitial's lowest form. The interstitial's lowest hops are one from form B to form A, of 1.28 Å, with its saddle at 0.09 eV; one from form A to form A, of 1.23 Å in the bc plane, at 0.31 eV; one from form B to form A, in which 2 atoms move together, by 3.14 and 3.06 Å, at 1.19 eV; one from form A to form A, in which 2 atoms move, but not in step, by 4.07 and 3.14 Å, at 1.23 eV in the smaller cell; one from form B to form B, in which 2 atoms move together, by 3.58 and 3.27 Å, at 1.32 eV in the smaller cell. A saddle that is given only for the smaller cell couldn't be followed into the larger. Of 80 candidate hops, 13 were followed to a saddle, and 6 of those proved to be several hops in a row. The search dropped 1 of the 80 beforehand, for lying over about 5 eV halfway or for sliding to another resting place. As the potential relaxes them, without DFT, the hops that it followed to a saddle cross the crystal along c at 0.31 eV, which is at best an upper limit. That figure doesn't count as a value. As the potential relaxes it, a form of the interstitial has equivalent places 0.7 Å apart, which the search counts as one. No saddle was sought for the step between them, so if the path needs that step, the barrier may be higher. Halfway along, and roughly relaxed by the potential in the smaller cell, one hop whose saddle wasn't reached lies at 0.11 eV. The search broke down there, so that is no result. Its band had its highest image at 4.39 eV when given up, which is no result either. Every barrier, place, length and energy here, but the perfect crystal's, comes from structures that the learned potential relaxed and DFT didn't. Fixed settings of the search for hops, unless a run says otherwise: BFGS relaxes the defect's forms to 0.015 eV/Å or for 150 steps, whichever comes first. Each hop is first relaxed halfway along, in up to 5 of the roomiest ways past the atoms in between. Only hops that may bear on a barrier, and a few more, get a band, by one of those ways. Another way gets one only if its middle lies below that band's top, so a lower way can be missed. A band starts with 5 to 9 images between its ends, and has springs of 1 eV/Å² and the improved tangent. FIRE moves it to 0.3 eV/Å or for 25 steps, and then, with its top image climbing and looser limits for the others, to 0.04 eV/Å or for 80 steps. A band that passes a resting place is split there. A top image that hasn't settled is then moved on its own, by BFGS. A hop is given up if its ends relax to other places, if over 0.12 eV/Å is left on its top image, or if an atom jumps over 2.2 Å between images. In a larger cell BFGS relaxes each form and saddle to 0.01 eV/Å or for 110 steps, with a saddle kept from moving along its unstable mode, or along its band if none is found. It counts as lost there if its fastest atom's distance to one of its 4 nearest neighbours changes by over 0.3 Å. Any band still running 120 minutes into the search is stopped, and so is any relaxation at 180 minutes. Fixed settings of the denser bands in PET-OMat: up to 12 hops that still have no saddle, and may decide the easiest path or the barrier that was asked for, get such bands from two starts, and keep the lower. Those have 7 to 35 images between their ends, whatever number the run has set, and springs of 5 eV/Å². FIRE moves them whole for up to 250 steps, and only then do their top images climb, by BFGS. They are given up 220 minutes into the search, and in this potential the search's other two limits on time are 180 minutes longer than usual. Within one search, any second potential only recalculates the energies, with no atom moved, and its figures aren't given here."]}, "run_times": {"this_calculation": ["The learned potential PET-OMat, relaxations and nudged elastic bands for an interstitial's hops, then single points of the smaller cell in MACE-MPA-0 (57 atoms, at least 13 paths, minima and saddles relaxed again with 225 atoms): 4.1 h on 16 vCPUs (AMD EPYC)."]}}